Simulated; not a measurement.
{"material": "Nb7P4", "space_group": "C2/m (12)", "method": "Plane-wave PAW DFT in our DFT code, on a perfect, fully ordered crystal, which may really be disordered, or stable only at another pressure or temperature. The main method, r²SCAN, relaxed it at 0 K within its space group, and searched its primitive cell for a lower electronic or magnetic state. Its Fermi surface is in r²SCAN, PBEsol, LAK (the meta-GGA of Lebeda, Aschebrock and Kümmel), HSE06 and r²SCAN with spin–orbit coupling, all from that structure and any moments, with no further search. Spin–orbit coupling is left out unless it's named. The interpolated bands were cut into sheets at a row of energies, for a thermal mean at 295 K, and Chambers's formula was summed over the electrons' semiclassical orbits on them, without magnetic breakdown. Except in any section on phonons, the scattering isn't calculated. Every state is assumed to have either the same mean free path λ or the same relaxation time, whose size then cancels from the weak-field Hall coefficient. In r²SCAN, PBEsol, LAK, HSE06 and r²SCAN with spin–orbit coupling the sheets are the program's coarser ones, since the run with the usual ones failed. The Hall tensors for assumed scattering in r²SCAN, PBEsol, LAK, HSE06 and r²SCAN with spin–orbit coupling, at 295 K, and any bands' parts of them, come instead from further runs, in which our own code summed the weak-field limit of Chambers's formula over the sheets' triangles, with no orbits. Those sheets were cut at the usual accuracy, though in PBEsol, LAK and r²SCAN with spin–orbit coupling without the program's optional refinement.", "definitions": "The Hall tensor R is that of E = (R B) × J, and is negative for electrons. Its mean is a third of its trace. The Hall density is 1/|eR|, from that mean, and counts the carriers only for a single round pocket. ρλ is the resistivity times an equal path, and its mean is that of the mean conductivity. The Hall mobility is the size of the mean R over the mean resistivity, so in an anisotropic metal it mixes directions. It's left out where the anisotropy is extreme, or puts it above the mobility for every choice of axes. The ballistic conductance is per area of the named plane. x lies along a, y in the plane of a and b, and z at right angles to both.", "tests": "Our tests, as shares of a Hall tensor's largest component (or of 0.5e-10 m³/C, if that is more), for assumed scattering: in the main method, finer meshes and sheets moved about 4,000 metals' tensors at 0 K by a median 0.3%, about one in 100 by over 10%, and the worst by 56%. Our own sum over the triangles stands in for the orbits where the usual sheets failed, where ρλ differs over tenfold between directions, or where the tensors at 0 and 295 K lie very far apart. In PBEsol, VASP with BoltzTraP2 repeated 131 cells of up to 8 atoms within a median 2.5% for equal paths and 5% for equal times, though a tenth were over about 20% off, and the worst 73%. The finer settings moved the mean transverse magnetoresistance at 100 T nm by a median 0.3% of itself and up to 20%, where it's over 0.001%. HSE06's k-mesh is twice as coarse as the others', and neither it nor the phonons' meshes were tested.", "lab_check": "Our Hall coefficients missed their lab check, which was fixed beforehand for equal paths. In 15 nonmagnetic compounds at room temperature, two of them silicides and none an aluminide, the main method's differed from the measured ones by a median 59%, with one sign wrong, and 5 of 14 elements' signs were wrong too. For equal times the compounds' differed by 57%, with no sign wrong. With the phonons' own scattering they differed by 39%, with no sign wrong, in the 14 that gave a value. Most of the measurements are of films or were read off figures, and three doubtful ones were left out. Other studies of three of our worst misses, which we looked for only afterwards, differ from those used by up to tenfold and lie nearer to ours, so these figures may overstate our errors up to twofold.", "doubts": ["Some of these results are doubtful; see the notes after them."], "with_the_phonons'_scattering": "Its phonons weren't calculated, so its stability is unchecked too.", "Hall_coefficient_at_295_K_for_assumed_scattering_1e-10_m3_C": {"r²SCAN": {"equal_mean_free_paths": {"xx": -0.802, "xz": 2.06, "yy": -2.81, "zx": 2.35, "zz": -4.72, "mean": -2.78}, "equal_relaxation_times": {"xx": -1.23, "xz": 0.616, "yy": -4.26, "zx": 1.44, "zz": -8.26, "mean": -4.59}}, "PBEsol": {"equal_mean_free_paths": {"xx": 0.356, "xz": 1.86, "yy": -3.75, "zx": 2.26, "zz": -5.23, "mean": -2.88}, "equal_relaxation_times": {"xx": -0.685, "xz": 0.26, "yy": -4.95, "zx": 1.24, "zz": -9.2, "mean": -4.95}}, "LAK": {"equal_mean_free_paths": {"xx": -1.11, "xz": 2.07, "yy": -2.38, "zx": 2.24, "zz": -4.35, "mean": -2.62}, "equal_relaxation_times": {"xx": -1.24, "xz": 0.904, "yy": -4.05, "zx": 1.59, "zz": -7.55, "mean": -4.28}}, "HSE06": {"equal_mean_free_paths": {"xx": -0.703, "xz": 2.3, "yy": -2.85, "zx": 2.55, "zz": -4.87, "mean": -2.81}, "equal_relaxation_times": {"xx": -0.609, "xz": 1.03, "yy": -4.21, "zx": 1.81, "zz": -7.94, "mean": -4.25}}, "r²SCAN with spin–orbit coupling": {"equal_mean_free_paths": {"xx": -0.469, "xz": 2.04, "yy": -2.82, "zx": 2.34, "zz": -4.84, "mean": -2.71}, "equal_relaxation_times": {"xx": -0.506, "xz": 0.566, "yy": -4.6, "zx": 1.55, "zz": -8.45, "mean": -4.52}}}, "its_mean_for_equal_paths": {"sign": "All 5 methods with a value have it negative, though they share that assumption.", "range_across_methods_1e-10_m3_C": 0.26, "as_percent_of_their_mean_size": 9.4}, "from_that_mean": {"r²SCAN": {"sign": "as of electrons", "Hall_density_1e22_per_cm3": 2.25, "Hall_density_per_atom": 0.354, "Hall_mobility_for_each_nm_of_path_cm2_V_s": 1.3}, "PBEsol": {"sign": "as of electrons", "Hall_density_1e22_per_cm3": 2.17, "Hall_density_per_atom": 0.342, "Hall_mobility_for_each_nm_of_path_cm2_V_s": 1.33}, "LAK": {"sign": "as of electrons", "Hall_density_1e22_per_cm3": 2.39, "Hall_density_per_atom": 0.377, "Hall_mobility_for_each_nm_of_path_cm2_V_s": 1.23}, "HSE06": {"sign": "as of electrons", "Hall_density_1e22_per_cm3": 2.22, "Hall_density_per_atom": 0.351, "Hall_mobility_for_each_nm_of_path_cm2_V_s": 1.28}, "r²SCAN with spin–orbit coupling": {"sign": "as of electrons", "Hall_density_1e22_per_cm3": 2.3, "Hall_density_per_atom": 0.363, "Hall_mobility_for_each_nm_of_path_cm2_V_s": 1.24}}, "by_band_in_r²SCAN_for_equal_paths": {"about": "The bands near the Fermi level, upwards in energy, but for those with next to no part. Two that a screw axis sticks together on a face of the zone count as one.", "bands": [{"percent_of_the_conductivity": 8.5, "part_of_the_mean_Hall_coefficient_1e-10_m3_C": 2.56}, {"percent_of_the_conductivity": 40.0, "part_of_the_mean_Hall_coefficient_1e-10_m3_C": 0.125}, {"percent_of_the_conductivity": 25.4, "part_of_the_mean_Hall_coefficient_1e-10_m3_C": -0.687}, {"percent_of_the_conductivity": 18.3, "part_of_the_mean_Hall_coefficient_1e-10_m3_C": -2.5}, {"percent_of_the_conductivity": 6.2, "part_of_the_mean_Hall_coefficient_1e-10_m3_C": -1.52}, {"percent_of_the_conductivity": 1.7, "part_of_the_mean_Hall_coefficient_1e-10_m3_C": -0.714}, {"percent_of_the_conductivity": 0.1, "part_of_the_mean_Hall_coefficient_1e-10_m3_C": -0.05}]}, "magnetoresistance": {"about": "The rise of the resistivity in a field, in % and to no finer than 0.001, for equal paths. It depends only on the field times the path. A mean is over fields and currents along x, y and z. These values have no lab check.", "transverse_mean": {"r²SCAN": {"100 T nm": 5.6, "1000 T nm": 99.0}, "PBEsol": {"100 T nm": 5.6, "1000 T nm": 96.0}, "LAK": {"100 T nm": 5.8, "1000 T nm": 100.0}, "HSE06": {"100 T nm": 5.4, "1000 T nm": 98.0}, "r²SCAN with spin–orbit coupling": {"100 T nm": 5.1, "1000 T nm": 96.0}}, "longitudinal_mean": {"r²SCAN": {"100 T nm": 3.4, "1000 T nm": 46.0}, "PBEsol": {"100 T nm": 3.4, "1000 T nm": 46.0}, "LAK": {"100 T nm": 3.5, "1000 T nm": 47.0}, "HSE06": {"100 T nm": 3.3, "1000 T nm": 45.0}, "r²SCAN with spin–orbit coupling": {"100 T nm": 3.0, "1000 T nm": 44.0}}, "in_r²SCAN_at_100_T_nm": {"field along x": {"current along x": 2.4, "current along y": 4.9, "current along z": 6.9}, "field along y": {"current along x": 4.1, "current along y": 3.5, "current along z": 8.2}, "field along z": {"current along x": 3.8, "current along y": 5.8, "current along z": 4.3}}}, "Fermi_surface": {"r²SCAN": {"rho_lambda_1e-16_ohm_m2": {"xx": 19.5, "xz": -2.85, "yy": 23.9, "zx": -2.85, "zz": 22.0, "mean": 21.3}, "mean_speed_1e5_m_s": 3.07, "ballistic_conductance_1e15_S_m2": {"(001)": 0.35, "(100)": 0.387, "(010)": 0.326, "(110)": 0.332, "(101)": 0.391, "(011)": 0.326, "(111)": 0.334}}, "PBEsol": {"rho_lambda_1e-16_ohm_m2": {"xx": 19.2, "xz": -2.62, "yy": 24.8, "zx": -2.62, "zz": 22.1, "mean": 21.6}, "mean_speed_1e5_m_s": 2.83, "ballistic_conductance_1e15_S_m2": {"(001)": 0.346, "(100)": 0.388, "(010)": 0.317, "(110)": 0.323, "(101)": 0.387, "(011)": 0.317, "(111)": 0.326}}, "LAK": {"rho_lambda_1e-16_ohm_m2": {"xx": 19.5, "xz": -2.88, "yy": 23.5, "zx": -2.88, "zz": 22.1, "mean": 21.3}, "mean_speed_1e5_m_s": 3.16, "ballistic_conductance_1e15_S_m2": {"(001)": 0.35, "(100)": 0.388, "(010)": 0.33, "(110)": 0.335, "(101)": 0.391, "(011)": 0.329, "(111)": 0.337}}, "HSE06": {"rho_lambda_1e-16_ohm_m2": {"xx": 20.0, "xz": -2.76, "yy": 24.8, "zx": -2.76, "zz": 22.6, "mean": 22.0}, "mean_speed_1e5_m_s": 3.59, "ballistic_conductance_1e15_S_m2": {"(001)": 0.339, "(100)": 0.376, "(010)": 0.314, "(110)": 0.32, "(101)": 0.378, "(011)": 0.314, "(111)": 0.323}}, "r²SCAN with spin–orbit coupling": {"rho_lambda_1e-16_ohm_m2": {"xx": 19.9, "xz": -2.98, "yy": 24.5, "zx": -2.98, "zz": 22.9, "mean": 21.9}, "mean_speed_1e5_m_s": 2.98, "ballistic_conductance_1e15_S_m2": {"(001)": 0.338, "(100)": 0.379, "(010)": 0.317, "(110)": 0.323, "(101)": 0.38, "(011)": 0.317, "(111)": 0.325}}}, "at_0_K": {"Hall_coefficient_1e-10_m3_C": {"r²SCAN": {"equal_mean_free_paths": {"xx": -1.67, "xz": 2.59, "yy": -2.19, "zx": 2.46, "zz": -3.16, "mean": -2.34}, "equal_relaxation_times": {"xx": -3.37, "xz": 1.04, "yy": -3.9, "zx": 1.47, "zz": -8.27, "mean": -5.18}}}, "largest_change_of_a_component_with_finer_meshes_and_sheets_in_r²SCAN": {"equal_mean_free_paths": {"1e-10_m3_C": 0.02, "percent_of_the_largest_component": 0.6}, "equal_relaxation_times": {"1e-10_m3_C": 0.011, "percent_of_the_largest_component": 0.1}}}, "copper_calculated_likewise": {"Hall_coefficient_at_295_K_1e-10_m3_C": {"with_the_phonons'_scattering": {"r²SCAN": -0.399, "PBEsol": -0.389, "RPBE": -0.477}, "equal_mean_free_paths": {"r²SCAN": -0.357, "PBEsol": -0.358, "LAK": -0.35, "HSE06": -0.375}, "equal_relaxation_times": {"r²SCAN": -0.452, "PBEsol": -0.453, "LAK": -0.444, "HSE06": -0.472}}, "transverse_magnetoresistance_at_100_T_nm_percent": {"r²SCAN": 0.027, "PBEsol": 0.027, "LAK": 0.027, "HSE06": 0.028}}, "structure_in_r²SCAN": {"conventional_cell": {"lengths_A": [14.9934, 3.4503, 13.8787], "angles_deg": [90.0, 104.81, 90.0]}, "primitive_vectors_A": [[7.4967, -1.7251, 0.0], [7.4967, 1.7251, 0.0], [-3.5475, 0.0, 13.4177]], "fractional_sites": [["Nb", 0.0, 0.0, 0.0], ["Nb", 0.5, 0.5, 0.5], ["Nb", 0.0036, 0.0036, 0.6652], ["Nb", 0.9964, 0.9964, 0.3348], ["Nb", 0.175, 0.175, 0.5407], ["Nb", 0.825, 0.825, 0.4593], ["Nb", 0.1951, 0.1951, 0.3119], ["Nb", 0.8049, 0.8049, 0.6881], ["Nb", 0.2097, 0.2097, 0.8], ["Nb", 0.7903, 0.7903, 0.2], ["Nb", 0.3374, 0.3374, 0.0277], ["Nb", 0.6626, 0.6626, 0.9723], ["Nb", 0.4314, 0.4314, 0.8277], ["Nb", 0.5686, 0.5686, 0.1723], ["P", 0.064, 0.064, 0.8494], ["P", 0.936, 0.936, 0.1506], ["P", 0.1741, 0.1741, 0.1122], ["P", 0.8259, 0.8259, 0.8878], ["P", 0.3694, 0.3694, 0.3359], ["P", 0.6306, 0.6306, 0.6641], ["P", 0.3737, 0.3737, 0.602], ["P", 0.6263, 0.6263, 0.398]]}, "notes_on_the_results": {"doubts": ["In HSE06 the program warned of a possible lower state, with a gap or unpaired spins, though true metals can get that warning too. None was searched for."]}, "run_times": ["relaxation of the crystal in our DFT code, with no result as it ran out of memory: 1,780 s on 32 vCPUs (Intel Xeon).", "r²SCAN relaxation of the crystal, with a search for lower electronic states, in our DFT code (22 atoms): 92 s on one H100.", "r²SCAN Fermi sheets at 295 K, with their orbits in a magnetic field, in our DFT code, in which at least one calculation stopped for want of memory: 689 s on 16 vCPUs (AMD EPYC 9755).", "r²SCAN Fermi sheets at 295 K, with their orbits in a magnetic field, in our DFT code (22 atoms): 294 s on 16 vCPUs (AMD EPYC).", "r²SCAN Fermi sheets at 0 K, with their orbits in a magnetic field, in our DFT code, 2 runs (22 atoms): 178 to 773 s each on 16 vCPUs (AMD EPYC, Intel Xeon).", "PBEsol Fermi sheets at 295 K, with their orbits in a magnetic field, in our DFT code, in which at least one calculation stopped for want of memory: 287 s on 16 vCPUs (AMD EPYC 9R45).", "PBEsol Fermi sheets at 295 K, with their orbits in a magnetic field, in our DFT code (22 atoms): 188 s on 16 vCPUs (AMD EPYC 9R45).", "LAK Fermi sheets at 295 K, with their orbits in a magnetic field, in our DFT code, in which at least one calculation stopped for want of memory: 305 s on 16 vCPUs (AMD EPYC 9R45).", "LAK Fermi sheets at 295 K, with their orbits in a magnetic field, in our DFT code (22 atoms): 430 s on 16 vCPUs (AMD EPYC 9755).", "HSE06 Fermi sheets at 295 K, with their orbits in a magnetic field, in our DFT code, in which at least one calculation stopped for want of memory: 1,574 s on 16 vCPUs (Intel Xeon).", "HSE06 Fermi sheets at 295 K, with their orbits in a magnetic field, in our DFT code (22 atoms): 558 s on 16 vCPUs (Intel Xeon).", "r²SCAN with spin–orbit coupling Fermi sheets at 295 K, with their orbits in a magnetic field, in our DFT code, in which at least one calculation stopped for want of memory, 2 runs: 310 to 599 s each on 16 vCPUs (Intel Xeon).", "r²SCAN with spin–orbit coupling Fermi sheets at 295 K, with their orbits in a magnetic field, in our DFT code (22 atoms): 252 s on 32 vCPUs (AMD EPYC).", "r²SCAN Fermi sheets at 295 K, for the sum over their triangles, in our DFT code, in which at least one calculation stopped for want of memory: 299 s on 16 vCPUs (AMD EPYC 9755).", "r²SCAN Fermi sheets at 295 K, for the sum over their triangles, in our DFT code (22 atoms): 1,689 s on 32 vCPUs (Intel Xeon).", "PBEsol Fermi sheets at 295 K, for the sum over their triangles, in our DFT code, in which at least one calculation stopped for want of memory: 466 s on 16 vCPUs (Intel Xeon).", "PBEsol Fermi sheets at 295 K, for the sum over their triangles, in our DFT code (22 atoms): 162 s on 32 vCPUs (AMD EPYC).", "LAK Fermi sheets at 295 K, for the sum over their triangles, in our DFT code, in which at least one calculation stopped for want of memory: 355 s on 16 vCPUs (Intel Xeon).", "LAK Fermi sheets at 295 K, for the sum over their triangles, in our DFT code (22 atoms): 264 s on 32 vCPUs (Intel Xeon).", "HSE06 Fermi sheets at 295 K, for the sum over their triangles, in our DFT code, in which at least one calculation stopped for want of memory, 2 runs: 703 to 1,120 s each on 16 vCPUs (Intel Xeon).", "HSE06 Fermi sheets at 295 K, for the sum over their triangles, in our DFT code, 2 runs (22 atoms): 246 to 2,175 s each on 32 vCPUs (AMD EPYC).", "r²SCAN with spin–orbit coupling Fermi sheets at 295 K, for the sum over their triangles, in our DFT code, in which at least one calculation stopped for want of memory: 256 s on 16 vCPUs (AMD EPYC).", "r²SCAN with spin–orbit coupling Fermi sheets at 295 K, for the sum over their triangles, in our DFT code, in which at least one calculation stopped for want of memory: 561 s on 32 vCPUs (AMD EPYC).", "r²SCAN with spin–orbit coupling Fermi sheets at 295 K, for the sum over their triangles, in our DFT code (22 atoms): 471 s on 32 vCPUs (AMD EPYC)."]}